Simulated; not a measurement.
{"series": "Selective deposition: each precursor on amorphous SiO₂ with 4.1 F per nm²", "what_changes": "the precursor", "about": "These values are gathered from the members' own records, and the series may have further members that aren't given here. A pair of members is compared in the methods that have both. The methods disagree on it if two put it in opposite orders, each by more than any stated margin, and it's otherwise too close to tell if one is within that margin. Signs are counted likewise. A percentage is null where the mean size is within the margin. Agreement between methods doesn't show that they're right.", "quantities": [{"quantity": "the whole molecule's adsorption energy, in eV"}, {"quantity": "the energy of the fastest reaction's top, from the reactants, in eV", "methods_and_checks": ["Plane-wave PAW DFT on slabs in the DFT code. Learned potentials proposed the structures, r²SCAN+rVV10 converged them, and any other method is a single point on those. Energies have no zero-point terms. The fastest of the searched reactions is taken for each member, by transition-state theory at 250 °C and 10 Pa, so its sort can change along the series. No rate can exceed the gas's collisions with a site. A star marks what is bound to the surface, and an amorphous face is one small patch, whose sites may not be typical. A product can fall back until its by-product leaves, or until a further step uses it up, which is assumed to take a second. An H atom that splits off an arriving molecule on a metal is assumed not to return. This method's transition states missed our check against measurements: r²SCAN+rVV10 put 18 of 19, mostly of small molecules on silicon and metals, lower against the gas than experiments do, and was off by 0.38 eV on average (76% of their mean size, or 3.7 decades in a rate at 250 °C), and rev-vdW-DF2 by 0.30 eV (59%). A second check judged r²SCAN+rVV10's mean errors by pass marks that we fixed beforehand. Its measurements are mostly of small molecules, and its desorptions mostly of weakly bound ones, near 200 K. The 55 free-energy barriers to desorption from metals were 22% off, mostly too high, which passes, but is no better than guessing one value for all (rev-vdW-DF2 was 30% off, mostly too low, and misses). Without Au and Ag r²SCAN+rVV10's error is 32%, which would miss. The 31 on bare oxides and graphite were 18% off, which passes (rev-vdW-DF2 was 29% off, and misses). The 20 prefactors of desorption were 1.5 decades off, mostly too high, which only just passes, but is no better than guessing one value for all. The 16 free-energy barriers to a first reaction on metals were 26% off, mostly too low, which misses (rev-vdW-DF2 was 26% off, mostly too low, and misses). The 14 free-energy barriers to a layer's decomposition on metals were 51% off, mostly too high, which misses, and is no better than guessing one value for all (rev-vdW-DF2 was 50% off, and misses). The worst was four times too high, in a perfect layer that left its fragments no free site, and 3 more layers gave no value. The 10 chances that a precursor reacts at a collision were 4.2 decades off, too high in 8, which misses, and is no better than guessing one value for all (rev-vdW-DF2 was 4.0 decades off, too high in 8, and misses). About half of those references are our estimates from the dose that saturates a face, whereas the calculation is for its best site. The 12 chances that H₂ or CH₄ reacts at a collision with a metal were 1.6 decades off, too high in 12, which passes (rev-vdW-DF2 was 1.0 decades off, too high in 10, and passes). The 43 full layers' densities were 27% off, which misses. On metals the outcome was right for 42 of 43 molecules that react on heating, and 18 of 27 that leave whole, which misses. Another 5 of its slowest cases hadn't ended. No rate was checked for a precursor of Mo, Ru or Hf, on a native oxide, or for any precursor on a layer. These are calculated steps on ideal slabs, and no forecast of whether or where a film grows, even where the methods agree. A rule that we built on such steps called 22 of 50 published cases of selective deposition rightly (44%), where always saying “no selectivity” gets 25."], "members": [{"member": "HfCl₄ [hafnium tetrachloride]", "note": "F* + HfCl₄ → Cl* + HfFCl₃. Its top has no imaginary vibration among the atoms that were moved, so it's very flat, or needs more of the face to move.", "r²SCAN+rVV10": 0.31, "rev-vdW-DF2": 0.47, "optB88-vdW": 0.24, "HSE06-D3(BJ)": 0.25, "ωB97M-V": 0.26}, {"member": "Mo(CO)₆ [hexacarbonylmolybdenum]", "note": "Mo(CO)₆ → Mo(CO)₅* + CO. Its saddle is very loose, or another motion's.", "r²SCAN+rVV10": 0.95, "rev-vdW-DF2": 1.09, "optB88-vdW": 0.75, "HSE06-D3(BJ)": 0.84, "ωB97M-V": 0.79}, {"member": "MoCl₅ [molybdenum pentachloride]", "note": "F* + MoCl₅ → Cl* + MoFCl₄.", "r²SCAN+rVV10": 0.47, "rev-vdW-DF2": 0.56, "optB88-vdW": 0.38, "HSE06-D3(BJ)": 0.45}, {"member": "MoOCl₄ [tetrachlorooxomolybdenum]", "note": "F* + MoOCl₄ → Cl* + MoOFCl₃. A stretch of its way has no located saddle, and a higher one may lie there.", "r²SCAN+rVV10": 0.58, "rev-vdW-DF2": 0.66, "optB88-vdW": 0.5, "HSE06-D3(BJ)": 0.58, "ωB97M-V": 0.56}, {"member": "Ru(tmm)(CO)₃ [tricarbonyl(trimethylenemethane)ruthenium]", "note": "Ru(tmm)(CO)₃ → Ru(tmm)(CO)₂* + CO. Another proposed path, which might be lower, came to nothing in DFT.", "r²SCAN+rVV10": 1.41, "rev-vdW-DF2": 1.49, "optB88-vdW": 1.23, "HSE06-D3(BJ)": 1.38, "ωB97M-V": 1.23}, {"member": "RuCp₂ [bis(cyclopentadienyl)ruthenium]", "note": "RuCp₂ → Ru(C₅H₅)* + C₅H₅*, opening one of the face's Si–O bonds.", "r²SCAN+rVV10": 2.79, "rev-vdW-DF2": 2.84, "optB88-vdW": 2.44, "HSE06-D3(BJ)": 2.78, "ωB97M-V": 2.75}, {"member": "RuO₄ [ruthenium tetroxide]", "note": "RuO₄ → RuO₄, which only trades O with the face, and is left with no bond to it. Bonds other than its own changed too, and the energies include that. Its product is a neutral RuO₄ with no bond to the face, which could desorb. That wasn't calculated, so its rate isn't that of anything's staying, and leaves out any escape before that product falls back. Another reaction is quicker, but mostly turns back (RuO₄ → RuO₄*, with its Ru=O added across a bond of the face's Si, which opens).", "r²SCAN+rVV10": 1.81, "rev-vdW-DF2": 1.88, "optB88-vdW": 1.77, "HSE06-D3(BJ)": 2.06, "ωB97M-V": 1.97}]}, {"quantity": "the fastest reaction's barrier from the bound molecule, in eV"}, {"quantity": "the fastest reaction's effective free-energy barrier G at 250 °C and 10 Pa, in eV, such that its rate for a site is (kT/h) exp(−G/kT)", "methods_and_checks": ["Plane-wave PAW DFT on slabs in the DFT code. Learned potentials proposed the structures, r²SCAN+rVV10 converged them, and any other method is a single point on those. Energies have no zero-point terms. The fastest of the searched reactions is taken for each member, by transition-state theory at 250 °C and 10 Pa, so its sort can change along the series. No rate can exceed the gas's collisions with a site. A star marks what is bound to the surface, and an amorphous face is one small patch, whose sites may not be typical. A product can fall back until its by-product leaves, or until a further step uses it up, which is assumed to take a second. An H atom that splits off an arriving molecule on a metal is assumed not to return. This method's transition states missed our check against measurements: r²SCAN+rVV10 put 18 of 19, mostly of small molecules on silicon and metals, lower against the gas than experiments do, and was off by 0.38 eV on average (76% of their mean size, or 3.7 decades in a rate at 250 °C), and rev-vdW-DF2 by 0.30 eV (59%). A second check judged r²SCAN+rVV10's mean errors by pass marks that we fixed beforehand. Its measurements are mostly of small molecules, and its desorptions mostly of weakly bound ones, near 200 K. The 55 free-energy barriers to desorption from metals were 22% off, mostly too high, which passes, but is no better than guessing one value for all (rev-vdW-DF2 was 30% off, mostly too low, and misses). Without Au and Ag r²SCAN+rVV10's error is 32%, which would miss. The 31 on bare oxides and graphite were 18% off, which passes (rev-vdW-DF2 was 29% off, and misses). The 20 prefactors of desorption were 1.5 decades off, mostly too high, which only just passes, but is no better than guessing one value for all. The 16 free-energy barriers to a first reaction on metals were 26% off, mostly too low, which misses (rev-vdW-DF2 was 26% off, mostly too low, and misses). The 14 free-energy barriers to a layer's decomposition on metals were 51% off, mostly too high, which misses, and is no better than guessing one value for all (rev-vdW-DF2 was 50% off, and misses). The worst was four times too high, in a perfect layer that left its fragments no free site, and 3 more layers gave no value. The 10 chances that a precursor reacts at a collision were 4.2 decades off, too high in 8, which misses, and is no better than guessing one value for all (rev-vdW-DF2 was 4.0 decades off, too high in 8, and misses). About half of those references are our estimates from the dose that saturates a face, whereas the calculation is for its best site. The 12 chances that H₂ or CH₄ reacts at a collision with a metal were 1.6 decades off, too high in 12, which passes (rev-vdW-DF2 was 1.0 decades off, too high in 10, and passes). The 43 full layers' densities were 27% off, which misses. On metals the outcome was right for 42 of 43 molecules that react on heating, and 18 of 27 that leave whole, which misses. Another 5 of its slowest cases hadn't ended. No rate was checked for a precursor of Mo, Ru or Hf, on a native oxide, or for any precursor on a layer. These are calculated steps on ideal slabs, and no forecast of whether or where a film grows, even where the methods agree. A rule that we built on such steps called 22 of 50 published cases of selective deposition rightly (44%), where always saying “no selectivity” gets 25."], "members": [{"member": "HfCl₄ [hafnium tetrachloride]", "note": "F* + HfCl₄ → Cl* + HfFCl₃. Its top has no imaginary vibration among the atoms that were moved, so it's very flat, or needs more of the face to move. In r²SCAN+rVV10 that rate is 10^-4.6 s⁻¹.", "r²SCAN+rVV10": 1.83, "rev-vdW-DF2": 1.99, "optB88-vdW": 1.76, "HSE06-D3(BJ)": 1.77, "ωB97M-V": 1.78}, {"member": "Mo(CO)₆ [hexacarbonylmolybdenum]", "note": "Mo(CO)₆ → Mo(CO)₅* + CO. Its saddle is very loose, or another motion's. In r²SCAN+rVV10 that rate is 10^-8.7 s⁻¹.", "r²SCAN+rVV10": 2.26, "rev-vdW-DF2": 2.4, "optB88-vdW": 2.06, "HSE06-D3(BJ)": 2.15, "ωB97M-V": 2.1}, {"member": "MoCl₅ [molybdenum pentachloride]", "note": "F* + MoCl₅ → Cl* + MoFCl₄. In r²SCAN+rVV10 that rate is 10^-6.5 s⁻¹.", "r²SCAN+rVV10": 2.03, "rev-vdW-DF2": 2.12, "optB88-vdW": 1.94, "HSE06-D3(BJ)": 2.02}, {"member": "MoOCl₄ [tetrachlorooxomolybdenum]", "note": "F* + MoOCl₄ → Cl* + MoOFCl₃. A stretch of its way has no located saddle, and a higher one may lie there. In r²SCAN+rVV10 that rate is 10^-7.2 s⁻¹.", "r²SCAN+rVV10": 2.11, "rev-vdW-DF2": 2.19, "optB88-vdW": 2.02, "HSE06-D3(BJ)": 2.1, "ωB97M-V": 2.09}, {"member": "Ru(tmm)(CO)₃ [tricarbonyl(trimethylenemethane)ruthenium]", "note": "Ru(tmm)(CO)₃ → Ru(tmm)(CO)₂* + CO. Another proposed path, which might be lower, came to nothing in DFT. In r²SCAN+rVV10 that rate is 10^-13.9 s⁻¹.", "r²SCAN+rVV10": 2.79, "rev-vdW-DF2": 2.87, "optB88-vdW": 2.61, "HSE06-D3(BJ)": 2.76, "ωB97M-V": 2.61}, {"member": "RuCp₂ [bis(cyclopentadienyl)ruthenium]", "note": "RuCp₂ → Ru(C₅H₅)* + C₅H₅*, opening one of the face's Si–O bonds. No value is given, since a reaction is crossed far faster than any lasts, so that the rate would rest on what happens next."}, {"member": "RuO₄ [ruthenium tetroxide]", "note": "RuO₄ → RuO₄, which only trades O with the face, and is left with no bond to it. Bonds other than its own changed too, and the energies include that. Its product is a neutral RuO₄ with no bond to the face, which could desorb. That wasn't calculated, so its rate isn't that of anything's staying, and leaves out any escape before that product falls back. Another reaction is quicker, but mostly turns back (RuO₄ → RuO₄*, with its Ru=O added across a bond of the face's Si, which opens). In r²SCAN+rVV10 that rate is 10^-18.1 s⁻¹.", "r²SCAN+rVV10": 3.24, "rev-vdW-DF2": 3.31, "optB88-vdW": 3.19, "HSE06-D3(BJ)": 3.49, "ωB97M-V": 3.39}]}]}